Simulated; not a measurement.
{"formula": "MnRhGe", "space_group": "Pnma", "property": "plasma frequency and Fermi velocity", "method": {"name": "r²SCAN", "program": "The DFT code and BoltzTraP2 26.3.1", "known_error": "In our tests on 28 metals, its plasma frequencies missed the measured ones by 13% in the median and were mostly too high, most of all in the magnets Fe and FeSn, at 1.7 and 2.6 times the measured."}, "notes": ["BoltzTraP2 interpolated the bands from 212 irreducible k-points. The sums over the Fermi surface are at 300 K, without spin–orbit coupling. The plasma frequency is Drude's, unscreened. All electrons are taken to have one mean free path λ, which isn't calculated. Correlations that make electrons heavier are left out.", "These are the figures of the magnetic order that is given, and can change much with that order.", "The remaining notes are on the crystal's structure and ground state.", "The crystal lies 23 meV per atom above another structure of this formula, a measured one (COD 1535989) in space group Ima2.", "r²SCAN can give a metal moments that are too large, or that the real one lacks, and can choose the wrong order.", "r²SCAN's large moments on Mn made several metals' volumes over 5% too large in our tests."], "caution": "The crystal's structure or ground state is in some doubt; see the notes after the results.", "structure": {"cell": {"a": 6.179, "b": 3.915, "c": 7.385}, "sites": [["Mn", "4c", 0.0306, 0.25, 0.186], ["Rh", "4c", 0.161, 0.25, 0.5636], ["Ge", "4c", 0.2669, 0.25, 0.8788]], "relaxed_in": "r²SCAN", "starting_structure": "a calculated one from the Alexandria database"}, "values": {"plasma_frequency_eV": 3.08, "rms_fermi_velocity_1e5_m_per_s": 4.6, "resistivity_times_mean_free_path_1e-16_ohm_m2": 25.9, "lowest_plasma_frequency_eV": 3.06, "highest_plasma_frequency_eV": 3.09, "resistivity_times_mean_free_path_along_best_axis_1e-16_ohm_m2": 25.0, "resistivity_times_mean_free_path_along_worst_axis_1e-16_ohm_m2": 27.7, "spin_polarisation_of_current_percent": 53}, "ground_state": {"method": "r²SCAN", "program": "dft", "energy_above_hull_meV_per_atom": 23, "magnetic_order": "ferromagnetic"}, "notes_on_the_results": {"notes": ["The plasma frequency is 3.09 eV along b, 3.08 along a and 3.06 along c, with a root mean square of 3.08.", "The resistivity times λ is 25.0 × 10⁻¹⁶ Ω m² along b, 25.4 along a and 27.7 along c, with a harmonic mean of 25.9.", "The mean plasma frequency is 2.69 eV for the majority spin and 1.50 eV for the minority spin, which add in squares. In these sums the two spins have 0.12 and 0.13 states per eV and atom, with root-mean-square velocities of 5.79 and 3.11 × 10⁵ m/s. With one relaxation time, the current's spin polarisation is 53%, in favour of the majority spin.", "The remaining notes are on the crystal's structure and ground state.", "The crystal's relaxation moved far from the starting structure."]}, "run_times": {"this_property": ["r²SCAN single point with band energies, 3 runs (12 atoms, 480 k-points, spin-polarised): from 29 s (bands at 84 k-points) to 61 s (bands at 320 k-points) on 16 vCPUs (Intel Xeon), summing to 2.0 min.", "BoltzTraP2, band interpolation and Boltzmann transport, 2 runs (12 atoms): 6 s (12 bands, 84 irreducible k-points) and 8 s (15 bands, 212 irreducible k-points) on 4 vCPUs (Intel Xeon).", "Together these used 33 vCPU-minutes."]}}